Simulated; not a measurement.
{"formula": "PbSnS2", "space_group": "Pmc2_1", "property": "electric field gradients and quadrupole couplings", "method": {"name": "r²SCAN+rVV10", "program": "dft", "known_error": "In our tests on 74 crystals, 83 quadrupole couplings of various elements lay typically 10% from the measured ones, and within 25% four times in five, though small ones can be far off."}, "notes": ["The gradients are for atoms at rest. Vzz is the tensor's principal value of largest size. A coupling is the size of eQVzz/h, for the isotope's tabulated quadrupole moment Q (Stone, IAEA, INDC(NDS)-0833, 2021). A site's number counts its element's sites in the structure's order.", "Spin–orbit coupling is left out, which can move the gradients at and beside Pb and Sn. In our tests it moved some heavy elements' by next to nothing, and Bi's in Bi₂Se₃ by over half.", "We haven't compared a gradient at Pb with measurement, so the known error doesn't cover it.", "The remaining notes are on the crystal's structure and ground state.", "Without spin–orbit coupling, the gap in r²SCAN+rVV10 of a compound of Pb, Bi or Po can be far wider than the real one, as it is in PbTe and Bi₂Te₃.", "With spin–orbit coupling a gap in r²SCAN+rVV10 is usually too narrow, so it needn't be nearer the real one than the gap without."], "caution": "The crystal's structure or ground state is in some doubt; see the notes after the results.", "structure": {"cell": {"a": 4.054, "b": 4.346, "c": 11.448}, "sites": [["Pb", "2a", 0, 0.1352, 0], ["Sn", "2b", 0.5, 0.3781, 0.2399], ["S", "2a", 0, 0.2323, 0.7568], ["S", "2b", 0.5, 0.2966, 0.461]], "relaxed_in": "r²SCAN+rVV10", "starting_structure": "a calculated one from the Materials Project"}, "values": {"sites": {"Pb": {"Vzz_1e21_V_per_m2": -11.9, "asymmetry": 0.69}, "Sn": {"Vzz_1e21_V_per_m2": -16.0, "asymmetry": 0.18}, "S1": {"Vzz_1e21_V_per_m2": -4.39, "asymmetry": 0.71, "Vzz_axis": "at 79° to its shortest bond (to Sn)", "isotope": "33S", "quadrupole_coupling_size_MHz": 7.36, "highest_NQR_line_MHz": 3.98}, "S2": {"Vzz_1e21_V_per_m2": 3.04, "asymmetry": 0.4, "Vzz_axis": "at 22° to its shortest bond (to Sn)", "isotope": "33S", "quadrupole_coupling_size_MHz": 5.11, "highest_NQR_line_MHz": 2.62}}}, "ground_state": {"method": "r²SCAN+rVV10", "program": "dft", "energy_above_hull_meV_per_atom": 0, "magnetic_order": "none"}, "notes_on_the_results": {"notes": ["By Löwdin's projections, S1's p orbital along the axis of Vzz holds 1.63 electrons, and the two across it 1.51 each on average; S2's p orbital along the axis of Vzz holds 1.48 electrons, and the two across it 1.59 each on average. These counts move charge from anions to cations, so they compare only between sites with like neighbours, and to about 0.03 electron. In our tests an imbalance of under 0.2 electron followed the gradient poorly.", "The remaining notes are on the crystal's structure and ground state.", "Learned potentials relaxed some other structures of this formula and put them higher, and DFT didn't calculate them, so one may still be lower."]}, "run_times": {"this_property": ["r²SCAN+rVV10 single point with electric field gradients (8 atoms, 196 k-points): 19 s on 4 vCPUs (Intel Xeon).", "r²SCAN+rVV10 single point (8 atoms, 196 k-points): 34 s on 4 vCPUs (Intel Xeon).", "Together these used 3.5 vCPU-minutes."]}}